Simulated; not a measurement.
{"formula": "Sn", "space_group": "Fd-3m", "property": "lattice thermal conductivity", "of": {"temperature_K": 600}, "method": {"name": "the phonons' Boltzmann equation with three-phonon, four-phonon and isotope scattering but none by electrons, and wave-like tunnelling between branches, on forces from r²SCAN", "program": "The DFT code, phono3py 4.13 and FourPhonon 1.3, with our own scripts for the force constants", "known_error": "In our test of r²SCAN near 300 K on 44 crystals that are bonded in three dimensions, it lay typically 13% above single crystals' measured values and 50% above polycrystals', and one in ten was off by a factor of 2. None of those was a metal or a magnet, or held hydrogen."}, "notes": ["The conductivity is a mean over directions, for the perfect lattice as it is at 0 K, whether or not that survives to this temperature.", "The force constants were fitted to the forces in 72 randomly displaced supercells.", "In r²SCAN the crystal has no gap, or one of under 0.1 eV. Heat that electrons carry, which is most of a good metal's, is left out, and so is their scattering of phonons. In our test, InAs, InSb and black phosphorus, whose calculated gaps are under 0.1 eV, came within 13% of their measured conductivities. Cu, TiC and θ-TaN came within 15% of the lattice's part in published calculations that have that scattering, but W was 4 times as high. Al was about 2 to 3.5 times as high as published even without it.", "The strongest bonds set the cubic forces' share, which says little of a loosely held atom.", "The carriers' medians are weighted by the heat that each mode carries, and that of the free path needn't be the product of the other two. These medians follow whichever modes still carry the heat, so more scattering can raise them.", "Branches are counted from the lowest at each wavevector.", "The phonons' mesh has 9,261 wavevectors, and a listed mode's share of the heat is that of all its equivalent wavevectors together. The modes nearest Γ also stand for the longer waves that the mesh misses, so their shares, and those of the lowest frequencies, depend on the mesh. The four-phonon rates are sampled at random, so the lifetime and share of a mode that is scattered mostly that way can be far off.", "Tunnelling between branches is in the conductivity, and is left out of the shares of the heat and of the medians. Tunnelling isn't calculated again for any figure in grains, with one isotope or without four-phonon scattering.", "The grains' walls are taken to scatter every phonon.", "The heat capacity and the diffusivity too are the vibrations' alone.", "The supercells' electrons are smeared by 0.2 eV, which weakens any anomaly that comes from the Fermi surface.", "Wavevectors q are in the reciprocal axes of the conventional cell.", "The values leave out spin–orbit coupling."], "caution": "The crystal's structure or ground state is in some doubt; see the notes after the results.", "structure": {"origin_choice": 2, "cell": {"a": 6.566}, "sites": [["Sn", "8a", 0.125, 0.125, 0.125]], "relaxed_in": "r²SCAN", "starting_structure": "a measured one from the Crystallography Open Database"}, "values": {"conductivity_W_per_m_K": 9.9, "isotopically_pure_conductivity_W_per_m_K": 10, "conductivity_in_100_nm_grains_W_per_m_K": 4.0, "lattice_thermal_diffusivity_mm2_per_s": 8.5, "isochoric_heat_capacity_MJ_per_m3_K": 1.16, "heat_carriers": {"median_free_path_nm": 210, "median_speed_km_per_s": 1.9, "median_lifetime_ps": 110, "percent_of_heat_capacity_that_carries_half_the_heat": 0.75}, "frequency_below_which_heat_is_carried_cm-1": {"50%": 29, "90%": 71}, "percent_of_heat_by_frequency_cm-1": {"0 to 20": 37, "20 to 40": 29, "40 to 60": 21, "60 to 80": 4, "80 to 100": 2, "100 to 120": 3, "over 120": 4}, "percent_of_heat_by_branch": {"1": 28, "2": 30, "3": 39, "4": 3, "5": 0, "6": 0}, "modes_that_carry_the_most_heat": [{"branch": 3, "at": "q = (1/21, 1/21, 1/21)", "equivalent_wavevectors": 8, "frequency_cm-1": 16, "speed_km_per_s": 3.8, "lifetime_ps": 520, "percent_of_heat": 7.1}, {"branch": 3, "at": "q = (2/21, 0, 0)", "equivalent_wavevectors": 6, "frequency_cm-1": 17, "speed_km_per_s": 3.4, "lifetime_ps": 700, "percent_of_heat": 5.5}, {"branch": 1, "at": "q = (1/21, 1/21, 1/21)", "equivalent_wavevectors": 8, "frequency_cm-1": 8, "speed_km_per_s": 1.8, "lifetime_ps": 1400, "percent_of_heat": 4.3}, {"branch": 2, "at": "q = (1/21, 1/21, 1/21)", "equivalent_wavevectors": 8, "frequency_cm-1": 8, "speed_km_per_s": 1.8, "lifetime_ps": 1400, "percent_of_heat": 4.3}, {"branch": 3, "at": "q = (1/7, 1/21, 1/21)", "equivalent_wavevectors": 24, "frequency_cm-1": 29, "speed_km_per_s": 3.6, "lifetime_ps": 130, "percent_of_heat": 3.3}, {"branch": 3, "at": "q = (2/21, 2/21, 0)", "equivalent_wavevectors": 12, "frequency_cm-1": 25, "speed_km_per_s": 3.6, "lifetime_ps": 190, "percent_of_heat": 2.6}, {"branch": 1, "at": "q = (1/7, 1/21, 1/21)", "equivalent_wavevectors": 24, "frequency_cm-1": 16, "speed_km_per_s": 2.1, "lifetime_ps": 280, "percent_of_heat": 2.4}, {"branch": 1, "at": "q = (2/21, 2/21, 0)", "equivalent_wavevectors": 12, "frequency_cm-1": 12, "speed_km_per_s": 1.6, "lifetime_ps": 770, "percent_of_heat": 2.2}], "heat_capacity_weighted_anharmonic_linewidth_percent_of_frequency": 1.8, "cubic_forces_at_classical_thermal_displacements_percent_of_harmonic": 25, "four_phonon_percent_of_heat_carrying_phonons_scattering": 31, "tunnelling_percent_of_conductivity": 1}, "ground_state": {"method": "r²SCAN", "program": "dft", "energy_above_hull_meV_per_atom": 0, "magnetic_order": "none"}, "notes_on_the_results": {"notes": ["The conductivity would be 49% higher without four-phonon scattering, and 2% lower in the relaxation-time approximation.", "Our own correction for the longest sound waves, which phono3py's mesh samples poorly, gives 12% of the conductivity.", "A separate calculation of its harmonic spectrum, by frozen waves, found no imaginary mode at its own wavevectors.", "The remaining notes are on the crystal's structure and ground state.", "The ground state's bands, in r²SCAN, touch or overlap only slightly, and that functional can close a real gap."]}, "run_times": {"this_property": ["Drawing of randomly displaced supercells: 1 s on 4 vCPUs (AMD EPYC).", "r²SCAN single point, 74 runs: from 10 s (16 atoms, 36 k-points) to 70 s (30 atoms, 48 k-points) on 16 vCPUs, summing to 35 min.", "r²SCAN single point, 2 runs (18 atoms, 24 k-points): 31 to 32 s each on 4 vCPUs (AMD EPYC).", "phono3py and FourPhonon, phonon Boltzmann transport with three-phonon scattering and randomly sampled four-phonon processes, after a fit of force constants to given forces (2 atoms, 9,261 three-phonon q-points): 87 s on 16 vCPUs (AMD EPYC).", "Together these used 9.7 vCPU-hours."]}}